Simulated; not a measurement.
{"formula": "TiAu4", "space_group": "I4/m", "property": "band gap", "method": {"name": "HSE06, without phonons or spin–orbit coupling", "program": "dft", "known_error": "In our tests HSE06 closed several narrow gaps, of up to 0.3 eV, and an optical one of 0.75 eV. A zero can also be false where the real crystal has a lower symmetry."}, "caution": "The crystal's structure or ground state is in some doubt; see the notes after the results.", "structure": {"cell": {"a": 6.511, "c": 4.008}, "sites": [["Ti", "2a", 0, 0, 0], ["Au", "8h", 0.2061, 0.3949, 0]], "relaxed_in": "r²SCAN", "starting_structure": "a calculated one from the Materials Project"}, "values": {"band_gap_eV": 0.0, "sizes_of_the_largest_moments_within_atomic_spheres_μB": {"Ti": 0.89}}, "ground_state": {"method": "r²SCAN", "program": "dft", "energy_above_hull_meV_per_atom": 0, "band_gap_eV": 0.0, "band_gap_with_spin_orbit_eV": 0.0, "magnetic_order": "antiferromagnetic"}, "notes_on_the_results": {"notes": ["The remaining notes are on the crystal's structure and ground state.", "Learned potentials relaxed some other structures of this formula and put them higher, and DFT didn't calculate them, so one may still be lower.", "Only some starts reach its moments, and DFT often gives such a metal moments that the real one lacks, so this one's may not be real."]}, "run_times": {"this_property": ["HSE06 single point with band energies (10 atoms, 108 k-points, bands at 11 k-points, spin-polarised): 14 min on 16 vCPUs (Intel Xeon).", "HSE06 single point (10 atoms, 108 k-points, spin-polarised): 4.1 min on 16 vCPUs (Intel Xeon).", "Together these used 4.7 vCPU-hours."]}}